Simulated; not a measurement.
{"film": "amorphous In–Ga–Zn oxide (In:Ga:Zn = 1:3:6)", "defect": "one added Cl", "series": "Added Cl atoms in amorphous In–Ga–Zn oxide (In:Ga:Zn = 1:3:6), from site to site", "method": "Plane-wave PAW DFT in our DFT code, at the one k-point (¼, ¼, ¼) and at the film's own fixed lattice. r²SCAN found the structures, with the middle of a smooth cutoff at 330 eV in the searches and then at 540 eV. HSE06, DD-PBE0 and HISS are single points at those structures, at 510 eV. DD-PBE0 has 1/ε∞ = 0.288 of exact exchange, by the film's calculated ε∞, and HISS is a double range-separated hybrid. An even number of electrons was relaxed without spin, and then tested for a lower magnetic state in r²SCAN, but not in the hybrids. \"HSE06, relaxed\" is no single point, but has each structure converged again in HSE06. At each charge DFT relaxed starting structures about the site. Where a first round of those gave a form of the wanted sort, with an even number of electrons, a learned potential proposed more. The lowest form of that sort was taken, which needn't be the lowest in the cell. Where hops were searched, it then settled, step by step, into any lower minimum that it reaches with its charge kept, either over less than 0.2 eV or, if that minimum is no hop away, by a way no higher than its lowest hop. The film wasn't annealed about it. Only the ion Cl⁻ was searched, between the film's atoms or in the place of an O that it pushes out. The first starts lay within about 3.5 Å of the chosen O, and were followed wherever they relaxed to. A formation energy has the Fermi level at the same method's conduction edge, counts Cl from ½Cl₂ at rest, and has Kumagai and Oba's correction for a charge's images. The edges are from a 2×2×2 mesh through Γ. Electrons that spread over more than a quarter of the atoms are the band's, and give no value. Atoms' charges and spins, lengths and harmonic wavenumbers are r²SCAN's, the last with all but the defect's own atoms held. A free energy adds the ideal gases, those atoms' modes and an O₂'s spin states, less the chosen O's three modes for each O of the film that those atoms include or replace, and no other change in the film's vibrations or edges. To see whether the glass itself had relaxed, each of r²SCAN's forms was undone and relaxed, which can miss a gain. A form one hop away wasn't, and may include one. It's the end of a hop that was recorded, and others may end lower. In, Ga and Zn count as bonded to O, F or N within 2.65, 2.35 and 2.5 Å, and to Cl within 0.35 more. Two anions are bonded within 2.1 Å, or 2.3 with Cl. A metal's count of O leaves out an added O₂. Its bond to O is broken or made if it passes that length by 0.15 Å on both sides. Coordinates are in Å from the middle of the defect's anions, or from the O that has most of a lone hole, as are a form's distances to the chosen site and to other forms. The film's change leaves out any atom that is added or taken out, with its bonds.", "film's_making": "The film is modelled by 8 cubic, periodic and stoichiometric cells of 154 atoms, with no surface and no hydrogen of their own. A learned potential cooled each from a melt, at 10 K/ps from 1,900 to 700 K, at no pressure. r²SCAN relaxed the cells to zero pressure, though a cube keeps a shear stress of about 1 GPa, and aged them: it put a vacancy (neutral, and +2) or a proton at each O, or a hydride beside each metal atom, relaxed, undid that and relaxed again, and kept any form that was over 0.04 eV lower with no O–O or metal–metal bond. A wider search can still find lower ones. A sputtered or ALD film isn't made so, and its structure may differ.", "known_errors": "At 30 sites of ten such defects in three compositions, r²SCAN's search was repeated with up to twice the starts and other random shakes. Of their 55 forms, 51 kept their energy within 0.05 eV. The other four differed by 0.3 to 0.5 eV (20 to 35% of r²SCAN's mean gap), two each way, so a search can miss a lower form. In cells four times as large, relaxed again in r²SCAN at the lower cutoff and with no new search, 55 formation energies moved by 0.13 eV, and 39 levels by 0.12 (root mean squares; both about 9% of that gap). Those of charged added O, of two holes and of two trapped electrons moved by up to 0.5. At the same structures, 16 r²SCAN levels differed in VASP by 0.04 eV, and 47 formation energies by 0.08 (root mean squares; 3 and 6% of that gap).", "lab_check": "No energy or level of this defect in an amorphous film was compared with a measurement, so those and their trends with composition are unchecked. In crystals, the enthalpies of making ZnCl₂, GaCl₃ and InCl₃ from their metals' oxides and Cl₂, with O₂ given off, were compared with measured ones, at 298 K and with r²SCAN's harmonic modes. HSE06's were 0.06 eV off for each Cl (a root mean square; 25% of these small enthalpies), within our bar of 0.2 eV, r²SCAN's 28%, DD-PBE0's 24% and HISS's 9%. HSE06's changes between metals were off by 12% of the measured changes, within our bar of 50%. None has dispersion, which would lower these open crystals, so errors may cancel there. HSE06's gap of amorphous InGaZnO₄ is 21% under measured ones, and DD-PBE0's and HISS's are 8 to 9% over.", "cell": {"atoms": "In7 Ga21 Zn42 O84", "side_Å": 12.48, "film's_density_g/cm³": 5.44}, "site": "cell 8, site 103, an O that was chosen at random, apart from its cell's others", "cell's_gap_eV": {"r²SCAN": 1.4, "HSE06": 2.58, "DD-PBE0": 3.66, "HISS": 3.5, "HSE06, relaxed": 2.62}, "calculated_static_permittivity_in_the_correction": 11.7, "charges": [{"charge": "−1", "starting_structures": "45", "it_is": "a chloride ion", "its_anions": [{"atom": "Cl", "its_metals_(and_how_many_O_each_has)": "Zn at 2.43 Å (4 O), Ga at 2.51 Å (5 O), Zn at 2.79 Å (4 O)", "Bader_charge_e": -0.7}], "from_the_chosen_site_Å": 3.28, "film's_change": {"furthest_move": "O by 0.94 Å", "move_over_0.5_Å": "2 O", "bonds_made": "1 Ga–O"}, "atoms_within_3.5_Å_xyz": "Cl 0.00 0.00 0.00; Zn -0.73 2.10 -0.98; Ga 0.59 -1.77 -1.68; Zn 0.20 -0.89 2.63; Ga 2.74 -0.77 0.53; O 1.94 -2.15 -0.37; O -0.78 2.61 1.07; O -0.74 -0.89 -2.75; O 2.01 -0.44 2.19; O -1.55 -0.16 2.68; O 0.92 2.09 -2.14; Zn -2.41 -0.36 -1.97; O -2.86 -1.24 -0.34; Zn -1.84 -2.57 0.66; O -2.59 1.43 -1.31; O -0.52 -3.12 -0.72; O 1.89 -0.53 -2.68; Ga 2.49 1.06 -1.96; O 3.24 0.78 -0.33; O -0.37 -2.77 2.05", "its_own_atoms'_wavenumbers_cm⁻¹": [246, 214, 156], "formation_energy_eV": {"r²SCAN": -1.06, "HSE06": -0.93, "DD-PBE0": -1.43, "HISS": -1.4, "HSE06, relaxed": -0.95}, "of_which_the_images'_correction_in_r²SCAN_eV": 0.13, "to_add_for_a_free_energy_eV": {"against": "1 bar of Cl₂", "100 °C": 0.35}}], "note_on_the_runs": "A run of rough relaxations has up to four, with the time of all and the steps of the longest.", "run_times": ["rough r²SCAN relaxations of a search, in our DFT code, 13 runs (154 to 155 atoms): 132 to 1,982 s each on 4 vCPUs (AMD EPYC, Intel Xeon).", "relaxations with a learned potential, and not DFT (155 atoms): 6 s on one shared H100.", "r²SCAN relaxation and single point, in our DFT code (155 atoms): 171 s on 8 vCPUs (AMD EPYC).", "single points in HSE06, DD-PBE0, HISS, with the search for lower states, in our DFT code (155 atoms): 57 s on one H100.", "HSE06 relaxation and single point, in our DFT code (155 atoms): 30 s on one H100.", "r²SCAN force constants by finite differences, in our DFT code, 2 runs (154 to 155 atoms): 141 to 188 s each on 8 vCPUs (AMD EPYC).", "the molecule Cl₂ in each method, with its modes, in our DFT code (2 atoms): 319 s on 8 vCPUs (Intel Xeon).", "rough r²SCAN relaxations of a search, in our DFT code (154 atoms): 61 s on 8 vCPUs (AMD EPYC).", "r²SCAN relaxation and single point, in our DFT code (154 atoms): 11 s on one H200.", "single points in HSE06, DD-PBE0, HISS, with the search for lower states, in our DFT code (154 atoms): 34 s on one H200.", "HSE06 relaxation and single point, in our DFT code (154 atoms): 21 s on one H200.", "single points in r²SCAN, HSE06, DD-PBE0, HISS, with the search for lower states, in our DFT code (154 atoms): 93 s on one H200.", "single points in HSE06, with the search for lower states, in our DFT code (154 atoms): 31 s on one H200."]}